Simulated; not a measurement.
{"formula": "K3Na2SnBi3", "space_group": "Ibca", "property": "refractive index and optical absorption", "method": {"name": "r²SCAN+rVV10 by independent particles, moved to HSE06's gap, without excitons, local fields, phonons or spin–orbit coupling", "program": "dft", "known_error": "In our test on PbTe, whose gap spin–orbit coupling nearly closes, this method falsely made it a solar cell of 28% efficiency."}, "notes": ["If p, d or f levels of Bi form a band edge, spin–orbit coupling mixes them, which can shrink the spread between polarisations.", "The onsets share the error of HSE06's gap. In our tests on 56 compounds of Tl, Pb or Bi, HSE06 without spin–orbit coupling missed the measured gap by 0.5 eV on average, and was usually too wide.", "The remaining notes are on the crystal's structure and ground state.", "Without spin–orbit coupling, the gap in r²SCAN+rVV10 of a compound of Pb, Bi or Po can be far wider than the real one, as it is in PbTe and Bi₂Te₃.", "With spin–orbit coupling a gap in r²SCAN+rVV10 is usually too narrow, so it needn't be nearer the real one than the gap without."], "caution": "Some of these results are doubtful; see the notes after them.", "structure": {"cell": {"a": 7.137, "b": 16.844, "c": 21.451}, "sites": [["K", "8d", 0.25, 0.0766, 0], ["K", "16f", 0.2171, 0.0783, 0.3343], ["Na", "8e", 0, 0.25, 0.2528], ["Na", "8e", 0, 0.25, 0.412], ["Sn", "8e", 0, 0.25, 0.0825], ["Bi", "8d", 0.25, 0.3529, 0], ["Bi", "16f", 0.2124, 0.1371, 0.1601]], "relaxed_in": "r²SCAN+rVV10", "starting_structure": "a calculated one from the Materials Project"}, "values": {"refractive_index_at_long_wavelengths": 3.42, "electronic_permittivity": 11.7, "refractive_index_at_589_nm": 3.17, "refractive_index_at_589_nm_by_polarisation": {"along a": 2.85, "along b": 3.78, "along c": 2.83}, "birefringence_at_long_wavelengths": 0.493, "birefringence_at_589_nm": 0.955, "abbe_number": null, "onset_of_direct_absorption_at_1_per_μm_eV": 0.53, "onset_above_band_gap_eV": 0.06, "onset_of_direct_absorption_at_10_per_μm_eV": 1.12, "direct_absorption_at_589_nm_per_μm": 19, "efficiency_of_an_ideal_solar_cell_0.5_μm_thick_by_direct_absorption_percent": 12.4}, "ground_state": {"method": "r²SCAN+rVV10", "program": "dft", "energy_above_hull_meV_per_atom": 0, "magnetic_order": "none"}, "notes_on_the_results": {"notes": ["Spin–orbit coupling takes much of HSE06's gap, so this spectrum, which lacks it, may be far from the real one.", "Every transition is moved up by 0.16 eV, which makes the least direct gap 0.46 eV, as in HSE06. That is also its band gap.", "The transition across r²SCAN+rVV10's least direct gap, at Γ, is allowed: its Kane energy 2|p|²/m is 3.59 eV, as a mean over polarisations (5.2 along a, 0.00 along b and 5.6 along c). That is summed over the 2 transitions within about 0.03 eV of the lowest.", "Some polarisation reaches 1 per μm at 0.49 eV, and at 0.83 eV all of them do, a spread of 0.34 eV. By axis, it is first reached at 0.49 eV along a, 0.83 eV along b and 0.51 eV along c.", "Up to 7 eV, the mean ε₂, smoothed by 0.1 eV, has peaks of 8.4 at 1.4 eV and 12 at 3.2 eV.", "Light of 589 nm lies above the direct gap, so the index there is the real part of a complex one, which we haven't tested and which can change fast with the wavelength. The mean index doesn't rise from 656 nm to 486, where it is 3.25 and 3.15, so it has no Abbe number.", "Sunlight (AM1.5G) offers 66.8 mA/cm² above the band gap of 0.46 eV, of which a film 500 nm thick on a mirror, with no reflection at its front, absorbs 64.5. With only the radiative loss of a perfect absorber with that gap, a film's efficiency would be 12.4%.", "Spin–orbit coupling, which is left out, leaves little or no band gap, and may move the onsets too. A solar cell's efficiency could be far from this one."]}, "run_times": {"this_property": ["HSE06 single point with band energies (36 atoms, 3 k-points, bands at 5 k-points): 79 s on 32 vCPUs (AMD EPYC).", "r²SCAN+rVV10 single point with independent-particle optics (36 atoms, 45 k-points, 426 bands, k·p interpolation between the k-points): 2.3 min on 16 vCPUs (AMD EPYC).", "r²SCAN+rVV10 single point with independent-particle optics (36 atoms, 45 k-points, 1 k-point for the optics, 48 empty bands): 64 s on 16 vCPUs (AMD EPYC).", "Together these used 97 vCPU-minutes."]}}